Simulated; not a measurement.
{"formula": "AgInSe2", "space_group": "I-42d", "property": "the electronic and static permittivities, Born charges and optical vibrations at Γ", "method": {"name": "the dielectric response, starting from the crystal as relaxed in r²SCAN+D4", "program": "our DFT code", "as_run": ["Our DFT code calculated the response to a field by perturbation theory in r²SCAN, and the vibrations at Γ from displacements in r²SCAN+D4, for the relaxed crystal."], "in_general": "Perturbation theory gives the electronic permittivity and, except in most magnets, the Born charges. Where it can't take the ground state's functional, another stands in. Harmonic vibrations give the ions' part. Against measurements, r²SCAN's electronic permittivity was typically 5% off (HSE06's 2%), at worst 31% high or 66% low, and the top frequency 3%. Across 120 crystals, r²SCAN's static permittivity was typically 4% off below 20, and 21% above. Our DFT code gives the electrons' response and force constants. A repeat uses VASP. Our own scripts take slopes where runs give only forces or Berry phases, impose symmetry and sum rules, find the modes, and apply Gonze and Lee's formulas.", "caveats": ["In our tests r²SCAN's ε∞ was 7% above measurement in GaAs, but 29% in Cu₂O, whose band edge has d states."]}, "notes": ["Our DFT code calculated the response to a field by perturbation theory in r²SCAN, and the vibrations at Γ from displacements in r²SCAN+D4, for the relaxed crystal."], "caution": "Some of these results are doubtful; see the notes after them.", "values": {"electronic_permittivity": null, "static_permittivity": null, "refractive_index": null, "birefringence": null, "lowest_optical_vibration_at_Γ_in_cm⁻¹": null, "highest_vibration_at_Γ_without_the_longitudinal_shift_in_cm⁻¹": null, "highest_vibration_at_Γ_with_the_longitudinal_shift_in_cm⁻¹": null}, "structure": {"cell": {"a": 6.131, "c": 11.807}, "sites": [["Ag", "4a", 0, 0, 0], ["In", "4b", 0, 0, 0.5], ["Se", "8d", 0.2562, 0.25, 0.125]], "relaxed_in": "r²SCAN+D4", "starting_structure": "a measured one from the Crystallography Open Database"}, "notes_on_the_results": {"notes": ["This tool's values are printed only as calculated, and are too unsure to count as results. The response to a field didn't converge with the k-points. Our DFT code puts the error of ε∞ at 2.2.", "Electronic permittivity ε∞, with the ions held: 8.34 in the plane of a and b and 8.64 along c, with a mean of 8.44. Well below the gap and above the vibrations, the mean gives a refractive index of 2.906, and the birefringence is 0.052, with the higher index for a field along c. In r²SCAN, whose gaps are usually too narrow, the least direct gap is only 0.41 eV, so the index and the figures that follow from it may be too large. In our tests r²SCAN's ε∞ was 7% above measurement in GaAs, but 29% in Cu₂O, whose band edge has d states.", "Born charges in e, as means over directions: Ag +1.27, In +2.86, Se −2.06 (principal values −2.90, −1.82 and −1.47).", "Static permittivity, with the ions free and the cell held: 11.1 in the plane of a and b and 11.9 along c, with a mean of 11.4. Of the 2.94 that the ions add to the mean, 0.91 comes from the vibration at 198 cm⁻¹ (kinetic energy 51% Se and 48% In), 0.63 from that at 144 cm⁻¹ (68% Se and 25% Ag) and 0.45 from that at 153 cm⁻¹ (69% Se and 28% Ag). The lowest vibration that adds 0.1 or more is at 112 cm⁻¹ (56% Ag, 28% In and 15% Se), and adds 0.21. The polar vibrations' mean frequency, weighted by what each adds and taken over inverse squares, is 165 cm⁻¹. That leaves out those under 112 cm⁻¹, which together add only 0.09.", "Optical vibrations at Γ, without the longitudinal shift, in cm⁻¹: 22* (×2), 43*, 52, 61* (×2), 112* (×2), 128, 144*, 149, 153* (×2), 166, 191, 198* (×2), 204, 209*, 211* (×2). Those marked * are infrared-active. The lowest one's kinetic energy is 64% Ag and 28% Se, and the highest one's 68% Se and 31% In. With the field that a long polar wave brings, the highest frequency in any direction is 227 cm⁻¹."], "on_the_method": {"caveats": ["This tool's values are printed only as calculated, and are too unsure to count as results.", "In r²SCAN, whose gaps are usually too narrow, the least direct gap is only 0.41 eV, so the index and the figures that follow from it may be too large."]}}, "run_times": {"this_calculation": ["Our DFT code, r²SCAN+D4 finite-difference Γ-point phonons with their ground state (8 atoms, 200 k-points): 2.2 min on 16 vCPUs (Intel Xeon).", "Our DFT code, r²SCAN DFPT permittivity and Born charges with their ground state (8 atoms, 200 k-points, 800-point k-mesh for the field's response in a reduced basis): 2.4 min on 16 vCPUs (AMD EPYC).", "Our DFT code, r²SCAN DFPT permittivity and Born charges with their ground state (8 atoms, 800 k-points, 1,920-point k-mesh for the field's response in a reduced basis): 21 min on 32 vCPUs (AMD EPYC).", "Together these used 13 vCPU-hours."]}}